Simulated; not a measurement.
{"series": "recombinative desorption, as the crystal changes (reaction: Cl* + H* → HCl(g); face: (001)-2×1; cover of the other sites: H; site: neighbouring atoms of two dimers in one row; a guest atom: with one Sn atom as the first atom's partner in its dimer)", "what_changes": "the crystal", "about": "These values are gathered from the members' own records, and the series may have further members that aren't given here. A pair of members is compared in the methods that have both. The methods disagree on it if two put it in opposite orders, each by more than any stated margin, and it's otherwise too close to tell if one is within that margin. Signs are counted likewise. A percentage is null where the mean size is within the margin. Agreement between methods doesn't show that they're right.", "quantities": [{"quantity": "the reaction energy, in eV", "methods_and_checks": ["Plane-wave PAW DFT on slabs in the DFT code, with no zero-point terms. A learned potential proposed the structures, r²SCAN+rVV10 converged them, and any other method is a single point on those. This sort of step missed our check against measurements. Against 6 measured barriers to the desorption of H₂ from Si, Ge and diamond, and of HCl and HBr from Ge, with zero-point terms added and the lowest of our mechanisms for each, r²SCAN+rVV10 was off by 0.33 eV on average (15% of their mean size), and too high in 4. On the same structures the error was 0.34 eV (15%) in HSE06-D3(BJ), 0.43 eV (19%) in rev-vdW-DF2, 0.49 eV (21%) in RPBE. Of 8 differences over 0.3 eV between those cases, r²SCAN+rVV10 had the right sign in 8, and was off by 0.63 eV (39%) on average. Most of the references rest on desorption peaks with an assumed prefactor, and are uncertain by about 15%. The largest misses, on diamond, are each for one mechanism. RPBE has no dispersion term, so can put a state that dispersion binds, as it does a large adsorbed molecule, far too high. The methods' agreement is therefore also counted without it."], "members": [{"member": "Ge, at neighbouring atoms of two dimers in one row (Ge–Cl and Ge–H)", "r²SCAN+rVV10": 2.29, "HSE06-D3(BJ)": 2.28, "rev-vdW-DF2": 1.85, "RPBE": 1.58}, {"member": "Si, at neighbouring atoms of two dimers in one row (Si–Cl and Si–H)", "r²SCAN+rVV10": 3.15, "HSE06-D3(BJ)": 3.15, "rev-vdW-DF2": 3.08, "RPBE": 2.73}], "agreement": {"margin": 0.03, "all methods but RPBE": {"on_each_member's_sign": {"agree": 2, "disagree": 0}, "on_each_pair's_order": {"agree": 1, "disagree": 0}}, "all methods": {"on_each_member's_sign": {"agree": 2, "disagree": 0}, "on_each_pair's_order": {"agree": 1, "disagree": 0}}, "HSE06-D3(BJ) against r²SCAN+rVV10": {"on_each_member's_sign": {"agree": 2, "disagree": 0}, "on_each_pair's_order": {"agree": 1, "disagree": 0}, "mean_difference": -0.005, "mean_absolute_difference_as_percent_of_the_mean_size": 0.2, "mean_absolute_difference_in_changes_between_members_as_percent_of_their_mean_size": 1.2}, "rev-vdW-DF2 against r²SCAN+rVV10": {"on_each_member's_sign": {"agree": 2, "disagree": 0}, "on_each_pair's_order": {"agree": 1, "disagree": 0}, "mean_difference": -0.255, "mean_absolute_difference_as_percent_of_the_mean_size": 9.4, "mean_absolute_difference_in_changes_between_members_as_percent_of_their_mean_size": 43.0}, "RPBE against r²SCAN+rVV10": {"on_each_member's_sign": {"agree": 2, "disagree": 0}, "on_each_pair's_order": {"agree": 1, "disagree": 0}, "mean_difference": -0.565, "mean_absolute_difference_as_percent_of_the_mean_size": 20.8, "mean_absolute_difference_in_changes_between_members_as_percent_of_their_mean_size": 33.7}}}]}